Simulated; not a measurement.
{"formula": "MoAlSi", "space_group": "P3_212", "property": "optical response and colour of a metal", "method": {"name": "r²SCAN", "program": "dft", "known_error": "In our tests on 21 metals, its reflectance near 633 nm missed the measured one by 4 percentage points in the median, but by 19 to 28 in copper, TiN and AuAl₂, and in an earlier test by 38 in VN."}, "notes": ["The spectrum is that of independent particles, without local fields or spin–orbit coupling. The free electrons' damping isn't calculated, but taken as 0.1 eV. The transitions between bands are smeared by 0.1 eV, and their lifetimes, which would smooth peaks and dips, are left out.", "A reflectance is a flat surface's at normal incidence, and the colour is that of its mirror reflection in daylight. They and ε are means over polarisations. The film is free-standing and has that mean ε, and the sunlight is AM1.5G. The sphere is far smaller than the wavelength, and a value for a range is a mean over photon energy. The dip is the lowest clear local minimum from 390 to 750 nm, and its place is only rough.", "The lowest plasmon is taken as the first energy at which ε₁ rises through zero with an ε₂ under 2, or under 5 if that zero is sharp. The strongest peak of energy loss can lie far higher. Over 8 eV ε₁ often grazes zero, so the plasmon can be many eV wide, and another zero could have counted. Its energy hasn't been tested against measurement."], "structure": {"cell": {"a": 4.729, "c": 6.582}, "sites": [["Mo", "3a", 0.161, 0.839, "2/3"], ["Al", "3a", 0.5002, 0.4998, "2/3"], ["Si", "3a", 0.8282, 0.1718, "2/3"]], "relaxed_in": "r²SCAN", "starting_structure": "a calculated one from the Materials Project"}, "values": {"unscreened_plasma_energy_of_free_electrons_eV": 2.95, "least_unscreened_plasma_energy_over_polarisations_eV": 2.4, "polarisation_of_plasmon_and_onset": "along c", "lowest_plasmon_eV": 20.52, "interband_onset_eV": null, "reflectance_percent": {"450 nm": 44, "550 nm": 44, "633 nm": 42, "650 nm": 42}, "permittivity_at_633_nm": {"ε1": 13, "ε2": 13}, "dip_in_reflectance": {"wavelength_nm": 510, "reflectance_percent": 41}, "interband_ε2": {"0.5 eV": 25, "0.75 eV": 9.4, "1 eV": 15, "1.25 eV": 15, "1.5 eV": 16, "2 eV": 13, "3 eV": 15, "5 eV": 18}, "colour_CIELAB": {"L*": 71, "a*": 1, "b*": -1, "C*": 1}, "sunlight_absorbed_by_an_opaque_piece_percent": 55, "daylight_through_a_10_nm_film_percent": 29, "width_of_hyperbolic_range_eV": 0.01, "absorption_of_a_small_sphere_in_water_um2_per_um3": {"400 to 700 nm": 7.8, "700 to 1350 nm": 4.2}, "mean_interband_ε2_from_800_to_2500_nm": 14}, "ground_state": {"method": "r²SCAN", "program": "dft", "energy_above_hull_meV_per_atom": 17, "magnetic_order": "none"}, "notes_on_the_results": {"notes": ["The free electrons' plasma energy is 2.95 eV (2.4 across c and 3.8 along c). The plasmon is given for light polarised along c, where the crystal conducts best. That polarisation's ε₁ first rises through zero at 0.87 eV, but with an ε₂ of 7.3 that is too damped to count as a plasmon. The lowest zero that is sharp, or has little loss, is the plasmon at 20.52 eV.", "Up to 8 eV, the mean ε₂ of the transitions between bands has local peaks of 17 at 1.6 eV and 22 at 5.4 eV. For light polarised along c, the ε₂ of the transitions between bands is already over 1 at 0.3 eV, the lowest energy that is looked at, so no onset is given. A clear window, in which it stays under 1 just above the plasmon, is looked for only where the plasmon lies under 5 eV.", "Between 0.5 and 5 eV, a small sphere of it in water absorbs with its most prominent peak at 0.83 eV, where its cross-section for each volume is 5.4 μm² per μm³ and ε is −3.4 + 7.2i for the polarisation that absorbs most. By 5 eV that cross-section has risen further, to 23. The sphere's plasmon needs ε₁ near −3.5 and a small ε₂.", "From 5.53 eV to 5.94 eV, ε₁ is negative for one polarisation and positive for another, and that is the widest of several such stretches. But to count as hyperbolic it has to be larger in size than ε₂ in both, and no such range is 0.05 eV wide. Within that stretch it comes nearest at 5.75 eV, where ε is −1.9 + 20i across c and 1.8 + 19i along c."]}, "run_times": {"this_property": ["r²SCAN single point with independent-particle optics (9 atoms, 567 k-points, 88 bands, k·p interpolation between the k-points): 60 s on 4 vCPUs (AMD EPYC)."]}}